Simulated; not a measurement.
{"material": "amorphous B₆₃Sr₃₇ oxide", "nominal_atomic_percent": {"B": 27.21, "O": 56.8, "Sr": 15.98}, "how_its_cells_were_made": "The learned potential PET-MAD-S 1.6 cooled 6 melts of about 100 atoms (starting temperature 2800 to 3200 K) at 78 to 89 K/ps, with its pressure corrected to DFT's, to 45% of their starting temperature, and then to 300 K in a few ps. VASP, in r²SCAN+rVV10 without spin, then relaxed each glass's atoms and volume at 0 K. Springs kept the hot anions from pairing. So fast a quench leaves more disorder than a real glass has, and the composition may really crystallise or unmix.", "caution": "Some of these results are doubtful; see the notes after them.", "cells": 6, "density": {"method": "The volume that VASP's r²SCAN+rVV10 gave after the learned potential's quench.", "known_error": "It was 4% from the measured density (root mean square) in 45 oxide glasses and dense films.", "g_per_cm3": 3.36}, "thermal_conductivity": {"method": "Calculated by the harmonic theory of Allen and Feldman, in r²SCAN+rVV10 without spin, by our plane-wave PAW DFT code. That relaxed each cell's atoms again at its volume, to 0.003 eV/Å, and found its force constants by perturbation theory, at 500 eV and Γ. They were interpolated to 4×4×4 wavevectors, with the long-ranged forces of the Born charges. A mode's diffusivity sums its couplings to the others by the heat flux, and we gave that sum's delta function a Gaussian's standard deviation of 1.3 to 1.5 meV, which is four spacings of the lower half of the modes. The modes have Bose–Einstein statistics, and the structure is frozen at every temperature. Anharmonicity, the long free paths of sound waves, any electrons' heat and a film's interfaces are left out.", "known_error": "It usually reads low, and it failed its check on films. For about 55 bulk oxide glasses at room temperature, it gave a median 0.8 of the measured value, and 0.65 to 1.1 for eight in ten. About a quarter of those were measured as diffusivities, which we multiplied by our own heat capacities. For 19 oxide and nitride films the median was 0.8 too, but that range was 0.5 to 1.6, and it predicted the changes between one laboratory's films no better than assuming none. In–Zn and In–Ga–Zn oxides read 0.45 to 0.75, and no oxide of Hf or Zr could be checked. Other temperatures are nearly unchecked, and the cold values can be much lower still, as Si₃N₄'s was at 100 K.", "numerical_tests": "In tests on three to fourteen oxide cells each, other k-points, a higher cutoff or HSE06 moved the value at 300 K by under 2%. Twice the atoms moved Al₂O₃'s by 2%, and SiO₂'s by −1 ± 8%. VASP's force constants, with our own sum, agreed within 3% in two cells.", "cautions": ["Some of these results are doubtful; see the notes after them."], "at_300_k_w_per_m_k": 0.487, "its_standard_error_over_the_cells": 0.01, "by_cell_at_300_k_w_per_m_k": {"1": 0.466, "2": 0.503, "3": 0.521, "4": 0.512, "5": 0.456, "6": 0.467}, "thermal_diffusivity_at_300_k_mm2_per_s": 0.245, "by_temperature_w_per_m_k": {"100 K": 0.34, "150 K": 0.406, "200 K": 0.443, "250 K": 0.468, "300 K": 0.487, "400 K": 0.516, "500 K": 0.537, "600 K": 0.553}, "notes_on_the_results": {"cautions": ["In cell 2, some interpolated modes away from Γ are imaginary, and are left out."]}}, "minimum_thermal_conductivity": {"method": "Cahill and Pohl's formula, for comparison, with the speeds of sound from Voigt's averages of VASP's r²SCAN+rVV10 elastic constants. For those a learned potential proposed how the ions follow a strain.", "known_error": "For about 75 oxides and nitrides, the value at 300 K was a median 1.0 times the measured one, and 0.7 to 1.6 for eight in ten. Such cells' Young's moduli average about a fifth under the measured ones, so the speeds are probably a tenth low.", "longitudinal_and_transverse_speeds_km_per_s": [4.69, 2.35], "at_300_k_w_per_m_k": 0.86, "at_high_temperature_w_per_m_k": 0.95}, "thermodynamics": {"method": "Our harmonic sums over the same r²SCAN+rVV10 modes of our DFT code, at constant volume.", "known_error": "They weren't checked against measurements. They leave out anharmonicity, expansion, the glass transition and the configurational entropy.", "heat_capacity_j_per_g_k": {"100 K": 0.279, "150 K": 0.384, "200 K": 0.466, "250 K": 0.534, "300 K": 0.592, "400 K": 0.683, "500 K": 0.748, "600 K": 0.795}, "vibrational_entropy_at_300_k_j_per_k_and_mole_of_atoms": 17.7, "zero_point_energy_mev_per_atom": 102.0}, "vibrations": {"method": "Our sums over the same harmonic r²SCAN+rVV10 modes and Allen–Feldman diffusivities of our DFT code, with the cells pooled. A participation ratio is 1 where all atoms share a mode's energy equally.", "known_error": "They weren't checked against measurements. In four cells of various glasses, VASP's wavenumbers agreed within about 5 cm⁻¹ (root mean square). So small a cell describes the lowest band poorly, and overstates a localised mode's participation ratio.", "columns": ["per cent of the modes", "their mean diffusivity in mm²/s", "per cent of the conductivity at 300 K", "their mean participation ratio at Γ", "per cent of the infrared intensity at Γ, by the Born charges of every cell"], "by_wavenumber_per_cm": {"0 to 100": [10.2, 0.536, 35.8, 0.25, 0.7], "100 to 200": [18.4, 0.331, 38.8, 0.31, 4.1], "200 to 300": [13.5, 0.187, 14.9, 0.27, 5.7], "300 to 400": [6.2, 0.106, 3.5, 0.18, 1.2], "400 to 500": [5.3, 0.054, 1.3, 0.16, 0.7], "500 to 600": [6.7, 0.061, 1.5, 0.19, 2.2], "600 to 700": [6.9, 0.061, 1.3, 0.18, 3.1], "700 to 800": [7.4, 0.06, 1.1, 0.15, 5.1], "800 to 900": [3.6, 0.048, 0.3, 0.17, 3.5], "900 to 1000": [3.0, 0.024, 0.1, 0.11, 3.6], "1000 to 1100": [3.2, 0.063, 0.2, 0.1, 12.3], "1100 to 1200": [3.3, 0.144, 0.4, 0.11, 14.2], "1200 to 1300": [3.5, 0.124, 0.3, 0.11, 9.9], "1300 to 1400": [2.6, 0.079, 0.1, 0.06, 8.9], "1400 to 1500": [4.5, 0.197, 0.3, 0.09, 20.0], "1500 to 1600": [1.2, 0.104, 0.0, 0.04, 3.1], "1600 to 1700": [0.1, 0.004, 0.0, 0.02, 0.1], "1900 to 2000": [0.2, 0.03, 0.0, 0.02, 0.9], "2000 to 2100": [0.2, 0.012, 0.0, 0.02, 0.7]}}, "dielectric_response": {"method": "Perturbation theory in r²SCAN+rVV10 by our DFT code, on a shifted 2×2×2 mesh, with the ions' part from the harmonic modes at Γ. One soft mode can dominate that part in a cell, so these are medians over every cell.", "known_error": "These weren't themselves checked against measurements. In 356 oxide cells both constants were a median 2% above those of a method in VASP, whose static constant erred by about 25% against measured oxides. That one was 1.6 to 1.8 times too high for five of nine films with much La or Zr, and only 0.4 to 0.6 of the four highest measured constants, those of Nb₂O₅, SrTa₂O₆, LaLuO₃ and a bismuth borate.", "electronic_dielectric_constant": 2.65, "static_dielectric_constant": 8.11, "mean_born_charges_e": {"B": 2.09, "O": -1.68, "Sr": 2.45}}, "notes_on_the_results": {"caution": ["In these cells, as last relaxed in r²SCAN+rVV10 by our DFT code, boron has only two neighbours within 2 Å at 6 of 164 sites. The learned potential's fast quench often leaves such atoms, which a real glass needn't have. In r²SCAN+rVV10, cells with them typically have a harmonic mode at 1,800 to 2,100 cm⁻¹, which cells without them lack."]}, "run_times": ["r²SCAN+rVV10 relaxation, perturbation theory with a field and Allen–Feldman sums in our DFT code, 6 runs (97 to 102 atoms): 358 to 666 s each on 16 vCPUs (AMD EPYC)."]}